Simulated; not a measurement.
{"formula": "Y2NiPd", "space_group": "Pmn2_1", "property": "electric field gradients and quadrupole couplings", "method": {"name": "r²SCAN", "program": "our DFT code", "known_error": "In our tests on 74 crystals, 83 quadrupole couplings of various elements lay typically 10% from the measured ones, and within 25% four times in five, though small ones can be far off."}, "notes": ["The gradients are for atoms at rest. Vzz is the tensor's principal value of largest size. A coupling is the size of eQVzz/h, for the isotope's tabulated quadrupole moment Q (Stone, IAEA, INDC(NDS)-0833, 2021). A site's number counts its element's sites in the structure's order.", "The gradient at Pd is what is left of large parts that cancel. In our repeats of gradients over 0.3 × 10²¹ V/m² that passed our other checks, our DFT code's and VASP's sizes differed by over a quarter at 3 of 36 sites of Pd and 12 of 55 of Pt.", "The gradient at Ni is less sure than the known error says. In our repeats of gradients over 0.3 × 10²¹ V/m² that passed our other checks, our DFT code's and VASP's sizes differed by over a quarter at 17 of 48 sites of Ni and 12 of 44 of Ir, against 4% of all others."], "caution": "Some of these results are doubtful; see the notes after them.", "structure": {"cell": {"a": 4.348, "b": 7.082, "c": 5.512}, "sites": [["Y", "2a", 0, 0.0642, 0], ["Y", "2a", 0, 0.5728, 0.2255], ["Ni", "2a", 0, 0.2123, 0.5023], ["Pd", "2a", 0, 0.7099, 0.7261]], "relaxed_in": "r²SCAN", "starting_structure": "a calculated one from the Open Quantum Materials Database"}, "values": {"sites": {"Y1": {"Vzz_1e21_V_per_m2": -4.22, "asymmetry": 0.9}, "Y2": {"Vzz_1e21_V_per_m2": -3.95, "asymmetry": 0.9}, "Ni": {"Vzz_1e21_V_per_m2": 2.89, "asymmetry": 0.73, "Vzz_axis": "at 87° to its shortest bond (to Pd)", "isotope": "61Ni", "quadrupole_coupling_size_MHz": 11.3, "highest_NQR_line_MHz": 6.15}, "Pd": {"Vzz_1e21_V_per_m2": -7.27, "asymmetry": 0.48, "isotope": "105Pd", "quadrupole_coupling_size_MHz": 116, "highest_NQR_line_MHz": 33.4}}}, "ground_state": {"method": "r²SCAN", "program": "our DFT code", "energy_above_hull_meV_per_atom": 20, "magnetic_order": "none"}, "notes_on_the_results": {"notes": ["By Löwdin's projections, Ni's d orbitals hold 8.93 electrons, and dxy + dx²−y² − (dxz + dyz)/2 − dz² is −0.03, with z along the axis of Vzz. These counts move charge from anions to cations, so they compare only between sites with like neighbours, and to about 0.03 electron. A positive imbalance makes Vzz more positive, but uneven p orbitals, which aren't counted, often outweigh it.", "At Y1, Y2 and Pd, a coarser mesh of k-points may change the gradient by up to a quarter, or by 0.04 × 10²¹ V/m² where it is small.", "Where the asymmetry is near 1, Vzz's sign and axis say little.", "The remaining notes are on the crystal's structure and ground state.", "Another structure of this formula, one from OQMD in space group P2_1/m, lies 8 meV per atom below the crystal."]}, "run_times": {"this_property": ["Our DFT code, r²SCAN single point with electric field gradients, 2 runs (8 atoms): 27 s (1,134 k-points) and 30 s (2,288 k-points) on 16 vCPUs.", "Our DFT code, r²SCAN single point (8 atoms, 480 k-points): 69 s on 4 vCPUs (Intel Xeon).", "Together these used 20 vCPU-minutes."]}}